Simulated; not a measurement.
{"formula": "CsCu2F4", "space_group": "I4_1/a", "property": "relaxed structure and formation energy", "method": {"name": "r²SCAN", "program": "dft", "known_error": "On oxides and halides in our tests, it missed measured formation enthalpies by 0.07 eV per atom and volumes by 1% on average. Its competing phases and elements may have used any of our builds. Put on one zero, their energies agreed within 0.13 meV per atom in nine of ten, but about one magnetic run in fifty ended in another state."}, "notes": ["A learned potential took the relaxation's first steps, and DFT finished it. No distortion of lower symmetry was looked for, except any that an order of spins or orbitals brings, so the crystal may be unstable against one.", "The hull is built from a list of measured and predicted phases of these elements, in the same method. Most of those were relaxed by a learned potential and then loosely by DFT, which in a few left the potential's cell as it was.", "In our tests the cohesive energies of 22 transition metals missed by 0.4 eV per atom on average, and a compound carries its elements' errors in proportion.", "The states at the Fermi level are averaged over about 0.1 eV.", "The formation energy is relative to bcc Cs, fcc Cu and F₂ molecules.", "Our list of phases has no other structure of this formula, so none was compared.", "Without a U, r²SCAN can turn an insulating oxide or halide with moments into a metal.", "r²SCAN can give a metal moments that are too large, or that the real one lacks, and can choose the wrong order."], "caution": "Some of these results are doubtful; see the notes after them.", "structure": {"origin_choice": 2, "cell": {"a": 6.774, "c": 10.434}, "sites": [["Cs", "4a", 0, 0.25, 0.125], ["Cu", "8d", 0, 0, 0.5], ["F", "16f", 0.1456, 0.0154, 0.6618]], "relaxed_in": "r²SCAN", "before_relaxation": {"source": "a calculated one from the Alexandria database", "space_group": "I4_1/a", "origin_choice": 2, "cell": {"a": 6.862, "c": 10.563}, "sites": [["Cs", "4a", 0, 0.25, 0.125], ["Cu", "8d", 0, 0, 0.5], ["F", "16f", 0.1457, 0.0134, 0.6622]]}}, "values": {"formation_energy_eV_per_atom": -1.986, "energy_above_hull_meV_per_atom": 92, "cohesive_energy_eV_per_atom": 3.7, "band_gap_eV": 0.0, "states_at_fermi_level_per_eV_per_atom": 0.39, "unenhanced_sommerfeld_coefficient_mJ_per_K2_per_mol_of_atoms": 0.93, "density_g_per_cm3": 4.66, "volume_Å3_per_atom": 17.1, "magnetic_order": "ferromagnetic", "kind_of_order_is_decided_in_this_method": false, "net_moment_μB_per_formula_unit": 1.0, "dimensions_of_bonding": 3, "is_polar": false, "nearest_neighbours_Å": {"Cu–F": 1.96, "Cs–F": 3.02}, "neighbours": {"Cs": "8 F (4 at 3.02 and 4 at 3.03 Å)", "Cu": "4 F (2 at 1.96 and 2 at 1.97 Å) [CuF₄ square]", "F": "2 Cu at 1.96 and 1.97 Å (129° apart) and 2 Cs at 3.02 and 3.03 Å"}, "shortest_distances_of_other_pairs_Å": {"Cu–Cu": 3.39}, "lowest_mixture_of_other_formulas": [{"formula": "CsCu2F5", "space_group": "P2_1/c", "share_of_atoms": 0.571, "formation_energy_eV_per_atom": -2.166}, {"formula": "CsCuF3", "space_group": "I4/mcm", "share_of_atoms": 0.357, "formation_energy_eV_per_atom": -2.352, "structure_is_by_analogy": true}, {"formula": "Cu", "share_of_atoms": 0.071}], "energy_above_that_mixture_meV_per_atom": 92}, "notes_on_the_results": {"notes": ["Through its 4 F, Cu shares corners with 4 Cu (Cu–F–Cu 129°). That count leaves out Cs.", "The magnetic order is undecided, since the lowest states are too close to rank with confidence."]}, "run_times": {"relaxation_and_ground_state": ["The learned potential PET-MAD, first guess at the structure, which DFT may not use (14 atoms): 14 s on 4 vCPUs (AMD EPYC).", "r²SCAN single point, 7 runs (14 atoms): from 9 s (75 k-points, light settings) to 70 s (128 k-points, spin-polarised, light settings) on 4 vCPUs (Intel Xeon), summing to 3.4 min.", "r²SCAN single point, 8 runs (spin-polarised): from 11 s (14 atoms, 75 k-points, light settings) to 2.4 min (28 atoms, 216 k-points) on 16 vCPUs (Intel Xeon), summing to 6.0 min.", "r²SCAN relaxation, 3 runs (spin-polarised): from 20 s (14 atoms, 200 k-points, 5 steps) to 1.9 min (28 atoms, 96 k-points, 8 steps) on 16 vCPUs (Intel Xeon), summing to 3.2 min.", "r²SCAN single point with band energies, 2 runs (14 atoms, 432 k-points, spin-polarised): 20 s (bands at 3 k-points) and 50 s (bands at 149 k-points) on 16 vCPUs (Intel Xeon).", "Together these used 3.0 vCPU-hours."]}}